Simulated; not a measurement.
{"formula": "Y2ScZn", "space_group": "P4mm", "property": "magnetic ground state among collinear orders", "method": {"name": "r²SCAN", "program": "dft", "known_error": "On metals with no moment on V to Ni or in an f shell in our tests, it told rightly whether a magnet has a net moment or is an antiferromagnet in 4 of 7, gave moments to 7 of 18 that have no magnetic order, and made weak magnets' moments several times too large. Its competing phases and elements may have used any of our builds. Put on one zero, their energies agreed within 0.13 meV per atom in nine of ten, but about one magnetic run in fifty ended in another state."}, "notes": ["The moments are spins alone, and a site's is that within a sphere whose radius is about 0.4 of its atom's shortest bond.", "A label such as Y1 counts that element's sites, in the structure's order."], "caution": "Some of these results are doubtful; see the notes after them.", "values": {"magnetic_order": "antiferromagnetic", "kind_of_order_is_decided_in_this_method": true, "net_moment_μB_per_formula_unit": 0.0, "site_moments_μB": {"Y1": [0.14, -0.14], "Y2": [0.04, -0.04], "Sc": [0.19, -0.19]}, "list_of_orders": [{"order": "the ground state's order (spins opposed in half of the Sc–Sc pairs at 3.48 Å)", "energy_meV_per_magnetic_atom": -11.3}, {"order": "spins opposed in half of the Y2–Y2 pairs at 3.48 Å (0.3 μB on Y and 0.1 μB on Sc)", "energy_meV_per_magnetic_atom": -3.4}, {"order": "parallel spins on Y2 and Sc with Y1 opposed (0.2 μB on Y)", "energy_meV_per_magnetic_atom": 0}]}, "structure": {"cell": {"a": 3.491, "c": 8.491}, "sites": [["Y", "1a", 0, 0, 0], ["Y", "1b", 0.5, 0.5, 0.3175], ["Sc", "1a", 0, 0, 0.6007], ["Zn", "1b", 0.5, 0.5, 0.7754]], "relaxed_in": "r²SCAN", "starting_structure": "a calculated one from the Alexandria database"}, "ground_state": {"method": "r²SCAN", "program": "dft", "energy_above_hull_meV_per_atom": 58}, "notes_on_the_results": {"notes": ["By their coarse meshes of k-points, the list's energies can be several meV off.", "Spins are parallel out to 3.39 Å, and opposed in half of the Sc–Sc pairs at 3.49 Å and in half of the Y1–Y1 pairs at 3.49 Å. The spins form alternating (100) layers, 3.5 Å apart. DFT often gives a metal weak moments that the real one lacks, so this one's may not be real.", "This is the lowest state found from eight collinear starts. The list's distances and energies, per magnetic atom, are from rougher runs with fewer k-points, on the structure relaxed from parallel spins. With the two compared states relaxed and with the full k-points, this state lies 14.1 meV per magnetic atom below the state whose large Y and Sc spins are parallel. The list leaves out further states, from +3.6 up. The atoms that count as magnetic here are half of the Y and all of the Sc.", "In its magnetic order, a distortion strains the crystal by up to 0.3%, which is averaged out in the structure that is given."]}}